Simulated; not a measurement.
{"what": "The passage of one Ni atom through monolayer 1T-HfS₂ with one S vacancy in the upper face.", "series": ["Metals through monolayer 1T-HfS₂ with one S vacancy in the upper face (the metal changes)", "Ni through openings in monolayer 1T-HfS₂ (the opening changes)", "Ni through sheets with one chalcogen vacancy in the upper face (the sheet changes)"], "method": "Plane-wave PAW DFT in our DFT code, with a smooth cutoff about 480 eV, Gaussian smearing of 0.01 eV, a dipole correction and a search for lower electronic states at each minimum and top. Structures, and every value that names no other method, are from r²SCAN+rVV10 on Γ alone, at its own lattice constant. The values of HSE06+rVV10, rev-vdW-DF2, RPBE are single points at those structures, and not their own minima or saddles. HSE06's rVV10 has our DFT code's own fitted damping. RPBE has no dispersion. Each value under energies includes the change that r²SCAN+rVV10 gave on a Γ-centred 3×3 k-mesh. The periodic cell is neutral, with one guest, and the sheet free-standing, with no substrate, metal film or field. Energies are static, with no zero-point or thermal terms, and with collinear spin and no spin–orbit coupling.", "search": "The learned potential PET-MAD-S 1.6 proposed the structures: it dropped the atom on up to ten spots of each face (or of one, where they're alike) and put it at 16 random places in the sheet, all within 2.7 Å of the defect's middle, and relaxed 15 ways through, of which 2 had their minima relaxed in DFT. The minima and tops given here were then relaxed in r²SCAN+rVV10, with every atom free and the cell fixed, the tops by a climbing elastic band. The atom was also dropped into the widest channel in r²SCAN+rVV10 itself. The path is the lowest over all those hops, which may be joined through copies by symmetry. Hops that looked far lower than the highest weren't climbed. No path was tried on which the atom stays behind in place of one of the sheet's, so a lower route may exist.", "lab_check": "The barriers are unchecked, as we found no measured one for a metal's passage through a known opening. Against related measurements, mostly on supported sheets or bulk crystals, r²SCAN+rVV10 missed two of our marks. Taking a top under the free atom's energy plus 0.3 eV as passable, it gave 4 of 5 reported outcomes (3 of them inferred with DFT's help), but not the only one that was blocked, Au at bilayer silica. For K on graphene it gave a binding 46% (0.46 eV) stronger, and a height just over 7% lower, than those on graphite, against marks of 25% and 7%. It met our marks on 6 bond lengths in graphene's holes (1.2% off on average; 4 are EXAFS fits of N-doped carbon powders) and on adatoms' sites and magnetism (5 of 6 right, but not Co's site).", "known_errors": "The search can miss a lower path or minimum. A second one, with other random starts and twice the effort, moved 5 of 58 random cases' barriers by over 0.1 eV: one down by 0.4 eV (53%), and four up by 8 to 14%. Another learned potential led DFT to a barrier over 0.1 eV lower in 2 of 27 (by 4 to 5%), and to such a deeper minimum in 1 of 28 (by 7% of its binding). Cells about twice as large moved 10 barriers by 0.05 eV on average (1.5% of their mean, but 45% of the smallest), and their binding energies by up to 7%, though the cases that depend most on the k-mesh weren't among them. In 4 cases VASP, on the same structures, differed by up to 0.02 eV in the barrier (at most 8%) and up to 0.13 eV in the binding energy (29% of that one).", "definitions": "A minimum counts if the guest has pulled none of the sheet's atoms from its place and lies within 3.5 Å of the defect's axis, or else only where no other was found. A landing is the lowest such one that an atom dropped from that side relaxed into, which can lie within the sheet, or at which the proposed paths stopped at over 1.9 Å from the middle on that side, if the way from there has the same top. A barrier is the path's top over that landing, so it leaves out the energy to get away again afterwards. The binding energy is the free atom's and the empty sheet's, less that of the deepest minimum that counts, which needn't lie on the path. A height is over the sheet's middle plane, as that lies about the atom. The solid metal is fcc Ni.", "empty_sheet": {"cell": "Hf16S31", "unstrained_lattice_constant_A": 3.633, "faces_are_alike": false, "widest_straight_channel_radius_to_the_nuclei_A": 2.03, "cell_moment_muB": {"r²SCAN+rVV10": 0.0, "HSE06+rVV10": 0.0, "rev-vdW-DF2": 0.0, "RPBE": 0.0}, "highest_filled_and_lowest_empty_level_from_the_upper_vacuum_eV": {"r²SCAN+rVV10": [-5.13, -4.97], "HSE06+rVV10": [-5.17, -4.81]}, "about": "This is the lowest form that was found from starts near the plain cut. One whose atoms have hopped to other sites could be lower.", "largest_move_as_the_opening_relaxed_A": 0.41}, "free_atom_moment_muB": {"r²SCAN+rVV10": 2.0, "HSE06+rVV10": 2.0, "rev-vdW-DF2": 2.0, "RPBE": 2.0}, "energies": {"barrier_from_above_eV": {"r²SCAN+rVV10": 1.63, "HSE06+rVV10": 1.68, "rev-vdW-DF2": 1.54, "RPBE": 1.83}, "barrier_from_below_eV": {"r²SCAN+rVV10": 1.6, "HSE06+rVV10": 1.61, "rev-vdW-DF2": 1.53, "RPBE": 1.8}, "binding_energy_eV": {"r²SCAN+rVV10": 4.61, "HSE06+rVV10": 3.75, "rev-vdW-DF2": 4.72, "RPBE": 3.96}, "top_over_the_free_atom_eV": {"r²SCAN+rVV10": -2.98, "HSE06+rVV10": -2.07, "rev-vdW-DF2": -3.17, "RPBE": -2.13}, "deepest_minimum_over_the_solid_metal_eV": {"r²SCAN+rVV10": 0.23}, "top_over_the_solid_metal_eV": {"r²SCAN+rVV10": 1.86}, "deepest_minimum_over_an_adatom_on_the_perfect_sheet_eV": {"r²SCAN+rVV10": -0.39, "HSE06+rVV10": -0.41, "rev-vdW-DF2": -0.28, "RPBE": -0.3}, "top_over_an_adatom_on_the_perfect_sheet_eV": {"r²SCAN+rVV10": 1.24, "HSE06+rVV10": 1.27, "rev-vdW-DF2": 1.27, "RPBE": 1.53}}, "agreement": {"barrier_from_above": "The 4 functionals span 0.29 eV (18% of r²SCAN+rVV10's value), and agree on the sign.", "binding_energy": "The 4 functionals span 0.97 eV (21% of r²SCAN+rVV10's value), and agree on the sign.", "top_over_the_free_atom": "The 4 functionals span 1.10 eV (37% of r²SCAN+rVV10's value), and agree on the sign."}, "rates": {"about": "log₁₀ of the passages a second of an atom at the upper landing, by Arrhenius's law with an assumed, and not calculated, attempt frequency of 10¹³ per second. It leaves out getting away on the far side, and the atom's leaving by easier ways.", "at_100_C": {"r²SCAN+rVV10": -9.0, "HSE06+rVV10": -9.7, "rev-vdW-DF2": -7.8, "RPBE": -11.7, "spread_in_decades": 3.9}, "at_400_C": {"r²SCAN+rVV10": 0.8, "HSE06+rVV10": 0.4, "rev-vdW-DF2": 1.5, "RPBE": -0.7, "spread_in_decades": 2.2}}, "landing_from_above": {"height_A": 1.45, "nearest_neighbours_A": {"Hf": [2.56, 2.56, 2.56]}, "guest_hirshfeld_moment_muB": 0.0, "guest_bader_charge_e": -0.65, "largest_move_of_a_sheet_atom_A": 0.37, "cell_moment_muB": {"r²SCAN+rVV10": 0.0, "HSE06+rVV10": 0.0, "rev-vdW-DF2": 0.0, "RPBE": 0.0}, "highest_filled_and_lowest_empty_level_from_the_upper_vacuum_eV": {"r²SCAN+rVV10": [-6.63, -4.93], "HSE06+rVV10": [-6.98, -4.78]}}, "landing_from_below": {"height_A": -1.3, "nearest_neighbours_A": {"S": [2.15, 2.15, 2.15], "Hf": [2.66, 2.66, 2.66]}, "guest_hirshfeld_moment_muB": 0.0, "guest_bader_charge_e": 0.0, "largest_move_of_a_sheet_atom_A": 0.16, "cell_moment_muB": {"r²SCAN+rVV10": 0.0, "HSE06+rVV10": 0.0, "rev-vdW-DF2": 0.0, "RPBE": 0.0}, "highest_filled_and_lowest_empty_level_from_the_upper_vacuum_eV": {"r²SCAN+rVV10": [-5.18, -4.98], "HSE06+rVV10": [-5.2, -4.81]}}, "top_of_the_path": {"height_A": 0.37, "nearest_neighbours_A": {"Hf": [2.39, 2.4, 2.42]}, "guest_hirshfeld_moment_muB": 0.0, "guest_bader_charge_e": -0.52, "largest_move_of_a_sheet_atom_A": 0.16, "cell_moment_muB": {"r²SCAN+rVV10": 0.0, "HSE06+rVV10": 2.0, "rev-vdW-DF2": 0.0, "RPBE": 0.0}, "highest_filled_and_lowest_empty_level_from_the_upper_vacuum_eV": {"r²SCAN+rVV10": [-5.39, -5.18], "HSE06+rVV10": [-5.24, -4.92]}, "energy_of_bending_the_sheet_alone_eV": 0.42}, "path": {"about": "From above to below, in r²SCAN+rVV10, without the finer mesh. Energies count from the landing from above, and the images' include the smearing's entropy.", "steps": [{"minimum_eV": 0.0, "height_A": 1.45, "nearest_neighbours_A": {"Hf": [2.56, 2.56, 2.56]}}, {"hop": "climbed", "top_eV": 1.64, "images_height_A": [1.45, 1.07, 0.37, -0.27, -0.92, -1.29], "images_eV": [0.0, 0.56, 1.64, 1.06, 0.05, -0.14], "images_cell_moment_muB": [0, 0, 0, 0, 0, 0]}, {"minimum_eV": -0.14, "height_A": -1.3, "nearest_neighbours_A": {"S": [2.15, 2.15, 2.15], "Hf": [2.66, 2.66, 2.66]}}], "crosses_this_far_from_the_axis_A": 0.0}, "structures": {"about": "Cartesian positions in Å, from r²SCAN+rVV10, of the guest and of 24 of the sheet's atoms about its way.", "cell": [[14.533, 0.0, 0.0], [-7.267, 12.586, 0.0], [0.0, 0.0, 17.0]], "empty": ["Hf -2.09 1.21 -0.27", "S -1.76 -1.01 -1.39", "Hf -3.67 4.26 0.06", "S -1.82 3.06 1.38", "S -3.79 2.19 -1.58", "Hf 0.00 -2.41 -0.27", "S 1.74 -3.10 1.38", "S 0.00 -4.37 -1.58", "Hf 2.09 1.21 -0.27", "S 3.56 0.04 1.38", "S 1.76 -1.01 -1.39", "Hf 0.00 4.20 0.01", "S 1.82 3.06 1.38", "S 0.00 2.03 -1.39", "S -1.83 5.25 -1.41", "Hf 3.64 -2.10 0.01", "S 5.46 -1.04 -1.41", "Hf 3.67 4.26 0.06", "S 3.79 2.19 -1.58", "S 1.83 5.25 -1.41", "S -3.56 0.04 1.38", "S -5.46 -1.04 -1.41", "Hf -3.64 -2.10 0.01", "S -1.74 -3.10 1.38"], "landing_from_above": ["Ni 0.00 0.00 1.34", "Hf -1.78 1.03 -0.18", "S -1.87 -1.08 -1.58", "Hf -3.63 4.18 0.05", "S -1.77 3.06 1.40", "S -3.69 2.13 -1.44", "Hf 0.00 -2.05 -0.18", "S 1.76 -3.06 1.40", "S 0.00 -4.26 -1.44", "Hf 1.78 1.03 -0.18", "S 3.53 0.00 1.40", "S 1.87 -1.08 -1.58", "Hf 0.00 4.19 -0.02", "S 1.77 3.06 1.40", "S 0.00 2.16 -1.58", "S -1.84 5.25 -1.41", "Hf 3.63 -2.10 -0.02", "S 5.47 -1.03 -1.41", "Hf 3.63 4.18 0.05", "S 3.69 2.13 -1.44", "S 1.84 5.25 -1.41", "S -3.53 0.00 1.40", "S -5.47 -1.03 -1.41", "Hf -3.63 -2.10 -0.02", "S -1.76 -3.06 1.40"], "landing_from_below": ["Ni 0.00 0.00 -1.40", "Hf -2.06 1.19 -0.22", "S -1.86 -1.08 -1.50", "Hf -3.66 4.26 0.05", "S -1.82 3.07 1.39", "S -3.76 2.17 -1.58", "Hf 0.00 -2.38 -0.22", "S 1.75 -3.11 1.39", "S 0.00 -4.34 -1.58", "Hf 2.06 1.19 -0.22", "S 3.56 0.04 1.39", "S 1.86 -1.08 -1.49", "Hf 0.00 4.20 0.01", "S 1.82 3.07 1.39", "S 0.00 2.15 -1.49", "S -1.83 5.26 -1.40", "Hf 3.64 -2.10 0.01", "S 5.47 -1.05 -1.40", "Hf 3.66 4.26 0.05", "S 3.76 2.17 -1.58", "S 1.83 5.26 -1.40", "S -3.56 0.04 1.39", "S -5.47 -1.05 -1.40", "Hf -3.64 -2.10 0.01", "S -1.75 -3.11 1.39"], "top_of_the_path": ["Ni 0.00 0.10 0.30", "Hf -2.09 1.16 -0.20", "S -1.85 -1.05 -1.47", "Hf -3.66 4.24 0.06", "S -1.84 3.09 1.41", "S -3.83 2.21 -1.52", "Hf 0.00 -2.27 -0.19", "S 1.78 -3.11 1.40", "S 0.00 -4.36 -1.50", "Hf 2.09 1.16 -0.20", "S 3.63 0.01 1.41", "S 1.85 -1.05 -1.47", "Hf 0.00 4.16 0.02", "S 1.84 3.09 1.41", "S 0.00 2.02 -1.37", "S -1.83 5.22 -1.41", "Hf 3.64 -2.10 -0.02", "S 5.47 -1.03 -1.43", "Hf 3.67 4.24 0.06", "S 3.83 2.21 -1.52", "S 1.83 5.22 -1.41", "S -3.63 0.01 1.41", "S -5.47 -1.03 -1.43", "Hf -3.64 -2.10 -0.02", "S -1.78 -3.11 1.40"]}, "run_times": ["relaxation with r²SCAN+rVV10 in our DFT code (3 atoms): 8 s on 8 vCPUs (AMD EPYC).", "starting structures, relaxed by the learned potential PET-MAD-S 1.6 (47 atoms): 39 s on 4 vCPUs (AMD EPYC).", "r²SCAN+rVV10 relaxations in our DFT code, with searches for lower electronic states, 24 runs (47 to 48 atoms): 51 to 673 s each on 16 vCPUs (AMD EPYC, AMD EPYC 9755, Intel Xeon).", "a search for resting places and paths, by the learned potential PET-MAD-S 1.6 (48 atoms): 399 s on 8 vCPUs (AMD EPYC).", "r²SCAN+rVV10 climbing elastic band in our DFT code, with a search for lower electronic states at its top, 2 runs (48 atoms): 418 to 503 s each on 16 vCPUs (Intel Xeon).", "single points in our DFT code, with searches for lower electronic states, by r²SCAN+rVV10, rev-vdW-DF2, RPBE, 5 runs (1 to 48 atoms): 107 to 885 s each on 16 vCPUs (AMD EPYC).", "HSE06+rVV10 single point in our DFT code, started from r²SCAN+rVV10's, with searches for lower electronic states, 5 runs (1 to 48 atoms): 30 to 73 s each on one H200.", "single points in our DFT code, with searches for lower electronic states, by r²SCAN+rVV10 (47 atoms): 287 s on 16 vCPUs (AMD EPYC).", "r²SCAN+rVV10 relaxation of the solid metal in our DFT code (1 atoms): 8 s on 8 vCPUs (AMD EPYC)."]}